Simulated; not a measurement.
{"formula": "CaNi3Sn2", "space_group": "P6_3/mmc", "property": "Mössbauer parameters", "of": {"nucleus": "119Sn"}, "method": {"name": "r²SCAN", "program": "dft", "known_error": "In our tests its isomer shifts missed 27 measured ones by 0.12 mm/s on average, and its splittings were typically a quarter off, and too large for tin(II)."}, "notes": ["The parameters are for atoms at rest. Velocities are for the γ ray of 23.87 keV. The splitting has the sign of eQVzz, for the excited level's tabulated quadrupole moment Q of −132 mb (Stone, IAEA, INDC(NDS)-0833, 2021).", "The isomer shift is against CaSnO₃ or SnO₂, from the density at the nucleus by a straight line that is fitted to the measured shifts of 27 sites. How well it ranks similar crystals hasn't been tested.", "Spin–orbit coupling is left out, which can move the gradients at and beside Sn. In our tests it moved some heavy elements' by next to nothing, and Bi's in Bi₂Se₃ by over half."], "values": {"sites": {"Sn": {"isomer_shift_mm_per_s": 1.74, "quadrupole_splitting_mm_per_s": -0.35, "Vzz_1e21_V_per_m2": 4.23, "asymmetry": 0, "Vzz_axis": "along c (towards a neighbouring Ni)"}}}, "structure": {"cell": {"a": 4.214, "c": 14.27}, "sites": [["Ca", "2b", 0, 0, 0.25], ["Ni", "2a", 0, 0, 0], ["Ni", "4f", "1/3", "2/3", 0.0721], ["Sn", "4f", "1/3", "2/3", 0.6042]], "relaxed_in": "r²SCAN", "starting_structure": "a calculated one from the Alexandria database"}, "ground_state": {"method": "r²SCAN", "program": "dft", "energy_above_hull_meV_per_atom": 50, "magnetic_order": "none"}, "notes_on_the_results": {"notes": ["By Löwdin's projections, Sn's valence shell holds 1.47 s and 3.23 p electrons, of which the p orbital along the axis of Vzz holds 1.07 electrons, and the two across it 1.08 each on average. These counts move charge from anions to cations, so they compare only between sites with like neighbours, and to about 0.03 electron. In our tests an imbalance of under 0.2 electron followed the gradient poorly. In a few test crystals an s electron was worth about +3.6 mm/s of shift, and a p electron −0.4."]}, "run_times": {"this_property": ["r²SCAN single point with electric field gradients (12 atoms, 1,125 k-points): 12 s on 16 vCPUs (AMD EPYC).", "r²SCAN single point with electric field gradients (12 atoms, 576 k-points): 33 s on 4 vCPUs (Intel Xeon).", "r²SCAN single point (12 atoms, 576 k-points): 42 s on 4 vCPUs (AMD EPYC).", "Together these used 8.2 vCPU-minutes."]}}